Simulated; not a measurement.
{"formula": "Zr2InS", "space_group": "R3m", "property": "electric field gradients and quadrupole couplings", "method": {"name": "r²SCAN", "program": "dft", "known_error": "In our tests on 74 crystals, 83 quadrupole couplings of various elements lay typically 10% from the measured ones, and within 25% four times in five, though small ones can be far off."}, "notes": ["The gradients are for atoms at rest. Vzz is the tensor's principal value of largest size. A coupling is the size of eQVzz/h, for the isotope's tabulated quadrupole moment Q (Stone, IAEA, INDC(NDS)-0833, 2021). A site's number counts its element's sites in the structure's order.", "Spin–orbit coupling is left out, which can move the gradients at and beside In. In our tests it moved some heavy elements' by next to nothing, and Bi's in Bi₂Se₃ by over half."], "caution": "Some of these results are doubtful; see the notes after them.", "structure": {"cell": {"a": 3.545, "c": 22.965}, "sites": [["Zr", "3a", 0, 0, 0], ["Zr", "3a", 0, 0, 0.2045], ["In", "3a", 0, 0, 0.4346], ["S", "3a", 0, 0, 0.6022]], "relaxed_in": "r²SCAN", "starting_structure": "a calculated one from the Alexandria database"}, "values": {"sites": {"Zr1": {"Vzz_1e21_V_per_m2": 0.88, "asymmetry": 0.0, "isotope": "91Zr", "quadrupole_coupling_size_MHz": 3.74, "highest_NQR_line_MHz": 1.12}, "Zr2": {"Vzz_1e21_V_per_m2": 1.41, "asymmetry": 0.0, "isotope": "91Zr", "quadrupole_coupling_size_MHz": 6.0, "highest_NQR_line_MHz": 1.8}, "In": {"Vzz_1e21_V_per_m2": -21.5, "asymmetry": 0.0, "Vzz_axis": "along c", "isotope": "115In", "quadrupole_coupling_size_MHz": 402, "highest_NQR_line_MHz": 66.9}, "S": {"Vzz_1e21_V_per_m2": 0.05, "asymmetry": 0.0, "isotope": "33S", "quadrupole_coupling_size_MHz": 0.087, "highest_NQR_line_MHz": 0.043}}}, "ground_state": {"method": "r²SCAN", "program": "dft", "energy_above_hull_meV_per_atom": 114, "magnetic_order": "none"}, "notes_on_the_results": {"notes": ["By Löwdin's projections, In's p orbital along the axis of Vzz holds 1.00 electrons, and the two across it 0.64 each on average. These counts move charge from anions to cations, so they compare only between sites with like neighbours, and to about 0.03 electron. In our tests such counts followed large changes of a gradient, but not always those of about 10%.", "At Zr1, Zr2 and S, a coarser mesh of k-points may change the gradient by up to a quarter, or by 0.04 × 10²¹ V/m² where it is small."]}, "run_times": {"this_property": ["r²SCAN single point with electric field gradients, 2 runs (4 atoms): 9 s (6,125 k-points) and 18 s (16,000 k-points) on 16 vCPUs (AMD EPYC).", "r²SCAN single point (4 atoms, 2,700 k-points): 55 s on 4 vCPUs (Intel Xeon).", "Together these used 11 vCPU-minutes."]}}